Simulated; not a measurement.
{"formula": "GdHBrF", "space_group": "R-3m", "property": "altermagnetism and spin splitting", "method": {"name": "r²SCAN+rVV10", "program": "dft", "known_error": "Its classing of a given order agreed with a second analysis for all 137 antiferromagnets in our tests, so it is as sure as the calculated order and structure."}, "notes": ["These values belong to the calculated collinear order, which may well not be the real one, and another order would have others.", "The remaining notes are on the crystal's structure and ground state.", "The gap of a halide in r²SCAN+rVV10 is typically 25 to 35% too narrow, by our tests.", "r²SCAN+rVV10 can choose the wrong magnetic order, or give one to a crystal that really has none."], "values": {"is_altermagnet": false, "largest_spin_moment_within_a_sphere_μB": 6.85}, "structure": {"cell": {"a": 3.838, "c": 31.765}, "sites": [["Gd", "6c", 0, 0, 0.1119], ["H", "6c", 0, 0, 0.4469], ["Br", "6c", 0, 0, 0.2834], ["F", "6c", 0, 0, 0.1865]], "relaxed_in": "r²SCAN+rVV10", "starting_structure": "a calculated one, made by putting other elements into a structure from the Materials Project or the Crystallography Open Database and relaxing it with the learned potential PET-OMat"}, "ground_state": {"method": "r²SCAN+rVV10", "program": "dft", "energy_above_hull_meV_per_atom": 38, "magnetic_order": "antiferromagnetic"}, "notes_on_the_results": {"notes": ["In the calculated order, spins are opposed in 2/3 of the Gd–Gd pairs at 3.84 Å and in 1/3 at 4.12 Å. The real crystal's pattern can be another.", "It isn't an altermagnet, since a translation takes one spin's atoms to the other's, which makes the two spins' bands the same at every k-point. None of the orders that were searched is one."]}}